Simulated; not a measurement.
{"formula": "Sc3Se2S2", "space_group": "C2/m", "property": "electric field gradients and quadrupole couplings", "method": {"name": "r²SCAN", "program": "dft", "known_error": "In our tests on 74 crystals, 83 quadrupole couplings of various elements lay typically 10% from the measured ones, and within 25% four times in five, though small ones can be far off."}, "notes": ["The gradients are for atoms at rest. Vzz is the tensor's principal value of largest size. A coupling is the size of eQVzz/h, for the isotope's tabulated quadrupole moment Q (Stone, IAEA, INDC(NDS)-0833, 2021). A site's number counts its element's sites in the structure's order."], "caution": "Some of these results are doubtful; see the notes after them.", "structure": {"cell": {"a": 12.706, "b": 3.797, "c": 6.491, "beta": 103.58}, "sites": [["Sc", "2a", 0, 0, 0], ["Sc", "4i", 0.2482, 0, 0.7378], ["Se", "4i", 0.3805, 0, 0.1399], ["S", "4i", 0.1357, 0, 0.3587]], "relaxed_in": "r²SCAN", "starting_structure": "a calculated one from the Alexandria database"}, "values": {"sites": {"Sc1": {"Vzz_1e21_V_per_m2": -2.03, "asymmetry": 0.02, "Vzz_axis": "towards a neighbouring S", "isotope": "45Sc", "quadrupole_coupling_size_MHz": 10.8, "highest_NQR_line_MHz": 2.32}, "Sc2": {"Vzz_1e21_V_per_m2": -0.62, "asymmetry": 0.91, "Vzz_axis": "along its bonds to S and Se", "isotope": "45Sc", "quadrupole_coupling_size_MHz": 3.29, "highest_NQR_line_MHz": 0.642}, "Se": {"Vzz_1e21_V_per_m2": -3.43, "asymmetry": 0.05}, "S": {"Vzz_1e21_V_per_m2": 0.66, "asymmetry": 0.91, "isotope": "33S", "quadrupole_coupling_size_MHz": 1.11, "highest_NQR_line_MHz": 0.627}}}, "ground_state": {"method": "r²SCAN", "program": "dft", "energy_above_hull_meV_per_atom": 14, "magnetic_order": "none"}, "notes_on_the_results": {"notes": ["At Se and S, a coarser mesh of k-points may change the gradient by up to a quarter, or by 0.04 × 10²¹ V/m² where it is small.", "Where the asymmetry is near 1, Vzz's sign and axis say little.", "The remaining notes are on the crystal's structure and ground state.", "Another structure of this formula, one from Alexandria in space group C2/m too but with its atoms arranged differently, lies 11 meV per atom below the crystal."]}, "run_times": {"this_property": ["r²SCAN single point with electric field gradients, 2 runs (7 atoms): 13 s (1,280 k-points) and 27 s (3,240 k-points) on 16 vCPUs (AMD EPYC)."]}}